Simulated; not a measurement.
{"film": "Mo", "face": "Mo(110)", "precursor": "MoO2F2", "co_reactants": ["SiH4"], "about": "A calculated cycle of thermal atomic layer deposition (ALD), in growth on one face of the film itself, so it says nothing of nucleation on another material. Its values are calculated, and use a measurement only where they say so. The precursor and the process may never have been tried, and volatility wasn't calculated. * marks an adsorbed species, (g) a gas and (s) a solid. Formulas show which atoms are joined, and no multiple bonds.", "caveat": "In rev-vdW-DF2's tests of this slab with Cl, CO and an adatom, a finer k-mesh than the energies' moved an energy of adsorption by up to 0.03 eV (1.5%), a wider cell (where the site was the same) by 0.02 eV (0.8%), and more held layers by 0.02 eV (0.9%), where the percentages are of those energies' mean size.", "series": ["Thermal ALD on Mo(110) with SiH4, in which the metal's precursor changes", "Thermal ALD on Mo(110) from MoO2F2, in which the co-reactant changes", "Thermal ALD from MoO2F2 and SiH4, in which the film or its face changes"], "conditions": "MoO2F2 at 10 Pa for 2 s, then SiH4 at 100 Pa for 10 s, each followed by 5 s in vacuum.", "method": {"slab": "The slab was cut from the crystal at rev-vdW-DF2's lattice (a = 3.149 Å), and is 6.7 Å thick, with its lowest 50% of atoms held.", "dft": "Plane-wave PAW DFT in our DFT code. Each adsorbed fragment and each step was calculated alone on a slab about 11 to 14 Å wide. Learned potentials proposed poses and paths, and rev-vdW-DF2 gave the structures and the adsorbates' harmonic vibrations. r²SCAN+rVV10, optB88-vdW and RPBE are single points on those. optB88-vdW is close kin to rev-vdW-DF2, so their agreement shows little. RPBE has no dispersion, and can leave a molecule unbound on those structures, which acts as a false barrier to its landing, so its kinetics means little for bulky precursors.", "network": "The steps were listed by rule: the loss of each ligand, the scissions of small fragments, chosen transfers of H and of ligands, and the ways to volatile products. A step outside that list may be faster. A metal complex or silane that any of our cycles doses is taken only in the pose in which it lands, even where a step makes it on the face. Some have a form that is lower by 0.2 to about 2 eV, so such a step can be far too slow.", "rates": "Harmonic transition-state theory, on the adsorbates' own modes less a saddle's lowest, with those under 50 cm⁻¹ raised to that, and ideal gases with their full entropy. There's no tunnelling, and equivalent paths count once. Diffusion and a molecule's landing in its adsorbed state are assumed to have no barrier. An atom joins or leaves a solid, with no barrier, as a bare adatom. On a flat face a lone one usually lies well above the solid, so the last ligand may leave more easily at a real step or island. A metal atom can also do so with one of the face's O, as at a kink, and in a further run with one halogen. Either can give etching, which may or may not be real. Where DFT's layers of a compound film's own elements, or of Al or Zn, gather into islands, atoms also pass straight between those and the solids, which can speed etching as well as growth, though a step's values are a lone adatom's. Other atoms first have to leave theirs.", "simulation": "Our own mean-field rate equations, with 15 sites a nm² and nothing fitted to measurements, ran from the clean face for up to 100 cycles. Residues can go on building up for thousands, so even a growth that isn't marked as still changing may later fall, or stop. By-products never return, one with a metal, Si or B but no C or H leaves no faster than its vapour pressure in that functional allows (where it isn't also a reactant, and the calculated solids and 100 Pa of O2 can make it up; RPBE's is often many powers of ten above the others', and can give false etching), and the face keeps its structure. In a cycle, residues stay on top and block the face, and a solid that their chemical potentials favour is only noted. The precursor was also run by itself, on the steps that all its cycles on this face share, and once more with its metal's carbides, nitrides, oxides and phosphides free to grow and one atomic layer of the film within reach. Any carbon of its own can also become graphite, with no barrier, in a third such run, and in no other. In those three its own O, and its N except on a nitride, are crowded as its other fragments are. No other solid has a surface of its own, so the model can miss the growth of an oxide that ends a real window. The cycles ended sooner only where they repeated exactly, or were very slow to integrate. Any others are marked as still changing if their deposit varied by over 5% plus 0.005 atoms a nm² in the last 30, unless they swing. A swing's mean can depend on the time steps. Si or B that nothing takes up stays adsorbed, so its dose limits itself by assumption. Bare foreign adatoms that are under 1e-20 a site name no solid, unless the face also holds islands of them, or bare carbon chains.", "crowding": "A fragment's binding weakens as in DFT's layers of it, or of one with the same two or more atoms other than H, and steeply beyond the densest, which a small cell can make too sharp for a large ligand. Any other, and NH3, is raised by the layer's spreading pressure times its van der Waals footprint, and if it's volatile by at most its binding. Any attraction in DFT's layers is left out, unless single atoms gather into islands. A gas with a calculated vapour pressure counts as volatile above 1e-4 Pa, a sharp switch that can itself start or stop the growth. Only this cycle's own layers lend their curves, so another cycle on this face may crowd the same fragment differently. A molecule that may lie on top of the layer takes almost no room, so one that evaporates slowly can pile up past a layer. A metal complex's saddle is raised as its reactants are, and any other by the mean of its two sides. There are no hydrogen bonds between unlike species, so NH3 and H2O are hindered too much. In 5678 of our rev-vdW-DF2 calculations of a fragment or a saddle in a layer of another, made after this rule was chosen, the mean rise was 0.52 eV, and 0.80 eV by this rule, whose mean error was 0.50 eV (77% of the rises' mean size). 40% of those layers were of O, CO, Cl or F, and 75% on pure metals. A full layer can jam, since a step's products need their whole size in it, which can give a false lack of growth. Growth can be very sensitive to those sizes: making one residue 7% smaller cut one cycle's a hundredfold, and giving fragments that differ only in H their own sizes, in place of one, moved some onsets by over 200 K, in several functionals alike. The model also assumes that H crowds only H, that bare metal atoms crowd only each other, that a co-reactant's own O, N, halogen, Si, B, Al or Zn species crowd only each other (but for O beside a halide or oxide precursor), and that all the rest crowd each other. In DFT's layers those groups do crowd each other. The assumption stands in for a real layer's defects and for reactions on top of it, so the groups' amounts can add up to more than a real face holds. One further run has a single group."}, "checks_against_measurements": ["This model missed our pass mark against published processes (70% of each outcome right, and temperatures within 50 K, better than guessing their median and 75% in order). So did an earlier version, whose cases guided its changes. It ran at its own doses, on flat faces, and is fitted to no case, but wasn't built blind to any. Growth counted, self-limited or not, at any temperature that the paper tried, unless one foreign solid stayed favoured. The figures are rev-vdW-DF2's. Its new cases are too few for a pass. Of 6 processes that grew the metal, it grew it in 3, but all of those are just old cases with one more dose. In 6 that grew an oxide or a nitride, it grew no metal, but nothing else either. For 7 precursors, its temperatures of decomposition were a mean 219 K from the published ones (42% of the absolute temperature; +162 K with its sign), or 120 K (23%; +40 K) if their carbon can become graphite, against 85 K for guessing their median. Many of the published ones are only upper bounds, and one is disputed. On the old cases, which are no test of the changes, it grew the metal in 19 of the 24 that did (RPBE in 4, and rev-vdW-DF2 in 2 if every adsorbate crowds every other), and wrongly in 3 of the 11 that didn't. It was off by 78 K (16%; +58 K) in 18 lowest reported temperatures of growth, against 47 K for guessing, and by 267 K (50%; +255 K) in 8 of decomposition, or 126 K (24%; +37 K) with graphite, against 86 K. Temperatures outside 50 to 650 °C count as those ends, and without graphite 9 of the 15 precursors didn't decompose below 650 °C. Most of the processes that grew the metal burn the ligands of Ru, Rh or Ir, and none confirms the model's growth from a chloride, or of a silicide or an aluminide.", "Against the tabulated enthalpies of 26 whole reactions of 12 precursors (halides, carbonyls and RuO₄), for each molecule of precursor, the mean absolute error was 1.57 eV (47% of the mean size) in rev-vdW-DF2, 1.59 (47%) in r²SCAN+rVV10, 1.94 (57%) in optB88-vdW and 1.76 (52%) in RPBE. Every one was too far uphill in every method, so the methods' spread doesn't show this error. VASP repeated three of them in all but RPBE, and was a further 0.05 to 0.36 eV uphill (2% to 13% of the error). In rev-vdW-DF2, 93 differences between them of over 0.3 eV (5.1 on average) were 15% off, and 95% had the right sign. So rev-vdW-DF2 missed our pass mark (0.5 eV and 15%). For 3 that burn two precursors' ligands, the mean absolute error was 5.53 eV (8.9% of the mean size) in rev-vdW-DF2, 4.46 (7.1%) in r²SCAN+rVV10, 5.67 (9.1%) in optB88-vdW and 4.88 (7.8%) in RPBE. So rev-vdW-DF2 missed our pass mark (the same).", "Against 15 barriers of small molecules on Ru, Rh, Ir and NiAl, derived from measurements (three are those of functionals that match molecular beams, one of them RPBE), the mean absolute error was 0.41 eV (46% of the mean size) in rev-vdW-DF2, 0.50 (55%) in r²SCAN+rVV10, 0.35 (39%) in optB88-vdW and 0.16 (18%) in RPBE. On average rev-vdW-DF2 put the 7 from the gas 0.56 eV (77%) too low, the 5 splittings on the surface 0.29 eV (31%) too low and the 3 recombinations 0.28 eV (22%) too high. In rev-vdW-DF2, 29 differences between them of over 0.2 eV (0.87 on average) were 58% off, and 86% had the right sign. So rev-vdW-DF2 missed our pass mark (0.2 eV and 25%, with differences under 50% off and 85% right in sign). RPBE met it. Trends between faces are barely tested. No measured case had a halogen, a precursor or a large ligand, or was on Mo or a silicide.", "Against 9 binding energies of H, O and small molecules on Ru, Rh and Ir, derived from measurements, the mean absolute error was 0.33 eV (29% of the mean size) in rev-vdW-DF2, 0.49 (43%) in r²SCAN+rVV10, 0.33 (29%) in optB88-vdW and 0.29 (25%) in RPBE. In rev-vdW-DF2, all of them were too strong. RPBE's error is mostly that of NH₃ and two alkanes, which it binds too weakly or not at all. In rev-vdW-DF2, 7 differences between them of over 0.2 eV (0.61 on average) were 25% off, and 100% had the right sign. So rev-vdW-DF2 missed our pass mark (0.2 eV and 25%, with differences under 50% off and 85% right in sign). Trends between faces are barely tested. No measured case had a halogen, a precursor or a large ligand, or was on Mo or a compound."], "this_network": {"fragments": 48, "steps": {"with a saddle": 67, "with no saddle on their lowest proposed path": 2, "with an estimated top": 3, "dropped, since a fragment of theirs falls apart by itself": 2}, "layers": 8}, "how_steps_are_given": "Each functional's list is the reaction energy and the barrier (electronic, in eV), and log10 of the rate constant per second at 200, 300 and 400 °C. All are for the bare face, and count from reactants that lie apart, so crowding changes them. A rate is the constant times each reactant's coverage, and a landing's is for one site at its dose's pressure. The bonds and the prefactor are rev-vdW-DF2's, and the prefactor goes with the electronic barrier at 300 °C. The lists of fastest steps rank only scissions, chosen transfers and desorption, and not additions or most other reverse steps, which may be faster.", "cycle": {"simulation": "rev-vdW-DF2's at 400 °C", "outcome": "no growth of Mo, with solid Si favoured", "route": "A closed route for one unit of film, which doesn't run at any useful rate. It's pieced together from the commonest steps in any of that simulation's cycles, with a preference for taking up a co-reactant and for ordinary by-products.", "net": {"reaction": "MoO2F2(g) + 3 SiH4(g) → Mo(s) + SiF2(g) + 2 SiH3OH(g) + 2 H2(g)", "electronic energy, and free energy at 200, 300 and 400 °C with each gas at 1 bar, in eV": {"rev-vdW-DF2": [-1.94, -2.54, -2.69, -2.85], "r²SCAN+rVV10": [-1.97, -2.57, -2.72, -2.88], "optB88-vdW": [-1.78, -2.38, -2.53, -2.69], "RPBE": [-1.17, -1.77, -1.92, -2.08]}, "agreement": "The functionals agree on the sign at 300 °C, where they differ by up to 0.80 eV, or 32% of its mean size.", "by_other_methods": {"about": "Enthalpy at 298 K, partly from measurement. The gases and the solid's free atoms are in each method, in Gaussians, with rev-vdW-DF2's vibrations. The atoms condense by their elements' measured enthalpies of sublimation (CRC Handbook, 2000), and a compound forms from its elements in rev-vdW-DF2. It has no spin–orbit coupling, whose lowering of a heavy atom would put deposition further downhill. No rate or simulation uses it. Against the tabulated enthalpies of 12 reductions of gaseous halides and oxides by H₂, the mean absolute error was 0.46 eV (20% of the mean size) in ωB97M-V, 0.55 (23%) in ωB97M(2) and 0.35 (15%) in CCSD(T). So ωB97M-V missed our pass mark (0.5 eV and 15%). On the 26 reactions by which the slabs' methods were checked, the mean absolute error was 0.72 eV (21% of the mean size) in ωB97M-V, 0.85 (25%) in ωB97M(2) and 0.32 (9.4%) in CCSD(T). On the 3 that burn ligands, the mean absolute error was 1.68 eV (2.7% of the mean size) in ωB97M-V, 1.68 (2.7%) in ωB97M(2) and 0.32 (2.1%) in CCSD(T) (on the 1 that gave a value). No scored case had Rh or Ir.", "enthalpy_at_25_°C_eV": {"CCSD(T)": -3.39, "ωB97M-V": -3.78, "ωB97M(2)": -2.81}}}, "doses": [{"dose": "MoO2F2", "sum": "MoO2F2(g) + Si* → Mo(s) + SiF2(g) + 2 O*", "steps": [{"step": "MoO2F2(g) → MoO2F2*", "rev-vdW-DF2": [-4.05, 0.0, 3.8, 3.8, 3.7], "r²SCAN+rVV10": [-4.54, 0.0, 3.8, 3.8, 3.7], "optB88-vdW": [-4.08, 0.0, 3.8, 3.8, 3.7], "RPBE": [-2.51, 0.0, 3.8, 3.8, 3.7]}, {"step": "MoO2F2* + Si* → MoO2F* + SiF*", "rev-vdW-DF2": [-0.48, 0.41, 8.4, 9.2, 9.7], "r²SCAN+rVV10": [-0.52, 0.49, 7.6, 8.5, 9.1], "optB88-vdW": [-0.45, 0.44, 8.2, 9.0, 9.5], "RPBE": [-0.6, 0.48, 7.7, 8.6, 9.2], "bonds_at_the_saddle": "Mo–F 1.99 Å, F–Si 2.29 Å", "log10_prefactor": 12.8}, {"step": "MoO2F* → MoOF* + O*", "rev-vdW-DF2": [-0.43, 0.25, 10.0, 10.4, 10.8], "r²SCAN+rVV10": [-0.43, 0.22, 10.3, 10.7, 11.0], "optB88-vdW": [-0.46, 0.22, 10.3, 10.7, 11.0], "RPBE": [-0.49, 0.2, 10.5, 10.9, 11.1], "bonds_at_the_saddle": "Mo–O 2.97 Å", "log10_prefactor": 12.6}, {"step": "MoOF* → MoF* + O*", "rev-vdW-DF2": [-0.1, 0.67, 5.5, 6.8, 7.6], "r²SCAN+rVV10": [-0.15, 0.67, 5.6, 6.8, 7.7], "optB88-vdW": [-0.11, 0.65, 5.8, 7.0, 7.9], "RPBE": [-0.21, 0.56, 6.7, 7.7, 8.5], "bonds_at_the_saddle": "Mo–O 3.62 Å", "log10_prefactor": 12.7}, {"step": "MoF* → Mo* + F*", "rev-vdW-DF2": [0.16, 0.58, 6.5, 7.6, 8.3], "r²SCAN+rVV10": [0.12, 0.62, 6.1, 7.2, 8.0], "optB88-vdW": [0.13, 0.55, 6.8, 7.8, 8.5], "RPBE": [0.41, 0.72, 5.0, 6.3, 7.3], "bonds_at_the_saddle": "Mo–F 2.80 Å", "log10_prefactor": 12.7}, {"step": "SiF* + F* → SiF2*", "rev-vdW-DF2": [0.46, 0.75, 4.7, 6.1, 7.1], "r²SCAN+rVV10": [0.56, 0.9, 3.1, 4.8, 6.0], "optB88-vdW": [0.45, 0.76, 4.5, 6.0, 7.0], "RPBE": [0.38, 0.69, 5.4, 6.7, 7.6], "bonds_at_the_saddle": "F–Si 2.22 Å", "log10_prefactor": 12.7}, {"step": "SiF2* → SiF2(g)", "rev-vdW-DF2": [2.4, 2.4, -8.2, -3.9, -1.0], "r²SCAN+rVV10": [2.89, 2.89, -13.4, -8.2, -4.6], "optB88-vdW": [2.36, 2.36, -7.7, -3.5, -0.6], "RPBE": [1.92, 1.92, -3.1, 0.3, 2.6], "log10_prefactor": 17.2}, {"step": "Mo* → Mo(s)", "reaction_energy_eV": {"rev-vdW-DF2": -1.12, "r²SCAN+rVV10": -1.18, "optB88-vdW": -1.03, "RPBE": -0.99}}]}, {"dose": "SiH4", "sum": "3 SiH4(g) + 2 O* → 2 SiH3OH(g) + 2 H2(g) + Si*", "steps": [{"step": "SiH4(g) → SiH4*", "times": "3", "rev-vdW-DF2": [-2.45, 0.0, 5.2, 5.1, 5.1], "r²SCAN+rVV10": [-2.78, 0.0, 5.2, 5.1, 5.1], "optB88-vdW": [-2.26, 0.0, 5.2, 5.1, 5.1], "RPBE": [-1.83, 0.0, 5.2, 5.1, 5.1]}, {"step": "SiH4* → SiH* + 3 H*, with no saddle by assumption", "times": "3", "note": "Many starts of SiH4* fell apart as they relaxed on the learned potential PET-MAD, so the simulation lets it split and rejoin with no saddle, beside any path that has one. DFT didn't test that.", "reaction_energy_eV": {"rev-vdW-DF2": -1.16, "r²SCAN+rVV10": -1.28, "optB88-vdW": -1.14, "RPBE": -1.11}}, {"step": "SiH* → Si* + H*", "times": "3", "rev-vdW-DF2": [-0.37, 0.33, 10.1, 10.6, 11.0], "r²SCAN+rVV10": [-0.38, 0.41, 9.3, 9.9, 10.4], "optB88-vdW": [-0.34, 0.35, 9.8, 10.4, 10.8], "RPBE": [-0.27, 0.41, 9.2, 9.9, 10.4], "bonds_at_the_saddle": "Si–H 2.07 Å", "log10_prefactor": 13.5}, {"step": "H* + O* → OH*", "times": "2", "rev-vdW-DF2": [1.12, 1.76, -4.9, -1.6, 0.7], "r²SCAN+rVV10": [1.17, 1.86, -5.9, -2.5, 0.0], "optB88-vdW": [1.12, 1.82, -5.4, -2.1, 0.3], "RPBE": [1.11, 1.74, -4.6, -1.4, 0.8], "bonds_at_the_saddle": "O–H 1.16 Å", "log10_prefactor": 13.9}, {"step": "OH* + Si* → SiOH*", "times": "2", "rev-vdW-DF2": [0.29, 1.05, 1.9, 3.8, 5.2], "r²SCAN+rVV10": [0.31, 1.28, -0.5, 1.9, 3.6], "optB88-vdW": [0.3, 1.04, 2.1, 4.0, 5.4], "RPBE": [-0.06, 1.04, 2.0, 4.0, 5.3], "bonds_at_the_saddle": "O–Si 2.38 Å", "log10_prefactor": 13.1}, {"step": "SiOH* + H* → SiHOH*", "times": "2", "rev-vdW-DF2": [0.39, 0.41, 8.6, 9.4, 9.9], "r²SCAN+rVV10": [0.42, 0.44, 8.3, 9.2, 9.7], "optB88-vdW": [0.38, 0.42, 8.6, 9.3, 9.9], "RPBE": [0.37, 0.4, 8.8, 9.5, 10.0], "bonds_at_the_saddle": "Si–H 1.83 Å", "log10_prefactor": 13.0}, {"step": "SiHOH* + H* → SiH2OH*", "times": "2", "rev-vdW-DF2": [0.43, 0.52, 7.8, 8.7, 9.4], "r²SCAN+rVV10": [0.47, 0.56, 7.4, 8.4, 9.1], "optB88-vdW": [0.42, 0.52, 7.8, 8.7, 9.4], "RPBE": [0.43, 0.52, 7.8, 8.7, 9.4], "bonds_at_the_saddle": "Si–H 1.93 Å", "log10_prefactor": 13.3}, {"step": "SiH2OH* + H* → SiH3OH*, with no saddle by assumption", "times": "2", "note": "Many starts of SiH3OH* fell apart as they relaxed on the learned potential PET-MAD, so the simulation lets it split and rejoin with no saddle, beside any path that has one. DFT didn't test that.", "reaction_energy_eV": {"rev-vdW-DF2": 0.36, "r²SCAN+rVV10": 0.38, "optB88-vdW": 0.35, "RPBE": 0.35}}, {"step": "SiH3OH* → SiH3OH(g)", "times": "2", "rev-vdW-DF2": [2.58, 2.58, -10.4, -5.6, -2.3], "r²SCAN+rVV10": [2.93, 2.93, -14.1, -8.7, -4.9], "optB88-vdW": [2.4, 2.4, -8.4, -4.0, -0.9], "RPBE": [1.91, 1.91, -3.3, 0.3, 2.7], "log10_prefactor": 17.1}, {"step": "2 H* → H2*, with no saddle by assumption", "times": "2", "note": "Many starts of H2* fell apart as they relaxed on the learned potential PET-MAD, so the simulation lets it split and rejoin with no saddle, beside any path that has one. DFT didn't test that.", "reaction_energy_eV": {"rev-vdW-DF2": 1.01, "r²SCAN+rVV10": 1.13, "optB88-vdW": 0.99, "RPBE": 0.95}}, {"step": "H2* → H2(g)", "times": "2", "rev-vdW-DF2": [0.4, 0.4, 10.5, 11.1, 11.6], "r²SCAN+rVV10": [0.49, 0.49, 9.5, 10.3, 10.9], "optB88-vdW": [0.35, 0.35, 11.0, 11.6, 11.9], "RPBE": [0.21, 0.21, 12.6, 12.8, 13.0], "log10_prefactor": 14.7}]}]}, "competing_reactions": {"fastest_steps_of_each_reactant_and_ligand": {"MoO2F2*": [{"step": "MoO2F2* → MoOF2* + O*, with no saddle by assumption", "note": "Many starts of MoO2F2* fell apart as they relaxed on the learned potential PET-MAD, so the simulation lets it split and rejoin with no saddle, beside any path that has one. DFT didn't test that.", "reaction_energy_eV": {"rev-vdW-DF2": -0.38, "r²SCAN+rVV10": -0.44, "optB88-vdW": -0.4, "RPBE": -0.38}}, {"step": "MoO2F2* → MoOF2* + O*", "rev-vdW-DF2": [-0.38, 0.22, 10.5, 10.9, 11.2], "r²SCAN+rVV10": [-0.44, 0.19, 10.8, 11.2, 11.4], "optB88-vdW": [-0.4, 0.18, 10.9, 11.2, 11.4], "RPBE": [-0.38, 0.19, 10.8, 11.2, 11.4], "bonds_at_the_saddle": "Mo–O 2.65 Å", "log10_prefactor": 12.8}, {"step": "MoO2F2* + Si* → MoO2F* + SiF*", "values": "as above"}, {"step": "MoO2F2* → MoO2F2(g)", "rev-vdW-DF2": [4.05, 4.05, -24.8, -17.4, -12.2], "r²SCAN+rVV10": [4.54, 4.54, -30.0, -21.7, -15.9], "optB88-vdW": [4.08, 4.08, -25.1, -17.6, -12.4], "RPBE": [2.51, 2.51, -8.3, -3.8, -0.7], "log10_prefactor": 18.3}], "SiH4*": [{"step": "SiH4* → SiH3* + H*", "note": "Its lowest proposed path had no saddle. Any further barrier is the height of a pose on that path over the lowest one.", "rev-vdW-DF2": [-0.37, 0.0, 13.0, 13.1, 13.1], "r²SCAN+rVV10": [-0.39, 0.0, 13.0, 13.1, 13.1], "optB88-vdW": [-0.36, 0.0, 13.0, 13.1, 13.1], "RPBE": [-0.36, 0.0, 13.0, 13.1, 13.1], "log10_prefactor": 13.1}, {"step": "SiH4* → SiH* + 3 H*, with no saddle by assumption", "values": "as above"}, {"step": "SiH4* → SiH4(g)", "rev-vdW-DF2": [2.45, 2.45, -10.3, -5.7, -2.6], "r²SCAN+rVV10": [2.78, 2.78, -13.8, -8.7, -5.1], "optB88-vdW": [2.26, 2.26, -8.3, -4.1, -1.2], "RPBE": [1.83, 1.83, -3.6, -0.2, 2.1], "log10_prefactor": 15.8}]}, "the_precursor_alone": {"about": "One dose and purge of the precursor on the clean face at 400 °C, in rev-vdW-DF2's simulation.", "gases_given_off_less_taken_up_per_nm2": {"MoO2F2(g)": -9.6, "MoOF4(g)": 4.5, "MoOF3(g)": 0.37, "MoF5(g)": 0.014}, "left_on_each_nm2": {"O*": 14}, "doubt": "For its gases to leave at 400 °C, the model's crowding has to weaken their binding: MoOF4's by at least 1.1 eV and MoOF3's by at least 1.5 eV. On a real face they may stay, or react in another way.", "one_of_its_routes": "MoO2F2(g) → 1/2 Mo(s) + 1/2 MoOF4(g) + 3/2 O*", "steps": [{"step": "MoO2F2(g) → MoO2F2*", "values": "as above"}, {"step": "MoO2F2* → MoOF2* + O*, with no saddle by assumption", "values": "as above"}, {"step": "MoOF2* → MoF2* + O*", "times": "1/2", "rev-vdW-DF2": [-0.71, 0.24, 9.9, 10.3, 10.6], "r²SCAN+rVV10": [-0.76, 0.24, 9.9, 10.4, 10.7], "optB88-vdW": [-0.73, 0.22, 10.1, 10.5, 10.8], "RPBE": [-0.63, 0.23, 10.0, 10.4, 10.7], "bonds_at_the_saddle": "Mo–O 2.72 Å", "log10_prefactor": 12.4}, {"step": "MoF2* → MoF* + F*", "times": "1/2", "rev-vdW-DF2": [0.3, 0.93, 4.0, 5.7, 6.9], "r²SCAN+rVV10": [0.25, 0.94, 3.9, 5.6, 6.8], "optB88-vdW": [0.3, 0.93, 4.0, 5.7, 7.0], "RPBE": [0.15, 0.79, 5.5, 6.9, 8.0], "bonds_at_the_saddle": "Mo–F 2.29 Å", "log10_prefactor": 13.9}, {"step": "MoF* → Mo* + F*", "times": "1/2", "values": "as above"}, {"step": "MoOF2* + F* → MoOF3*", "times": "1/2", "rev-vdW-DF2": [0.16, 0.6, 5.6, 6.7, 7.5], "r²SCAN+rVV10": [0.23, 0.61, 5.5, 6.6, 7.5], "optB88-vdW": [0.16, 0.58, 5.9, 6.9, 7.7], "RPBE": [0.0, 0.64, 5.2, 6.4, 7.2], "bonds_at_the_saddle": "Mo–F 2.38 Å", "log10_prefactor": 12.0}, {"step": "MoOF3* + F* → MoOF4*, with no saddle by assumption", "times": "1/2", "note": "Many starts of MoOF4* fell apart as they relaxed on the learned potential PET-MAD, so the simulation lets it split and rejoin with no saddle, beside any path that has one. DFT didn't test that.", "reaction_energy_eV": {"rev-vdW-DF2": 0.59, "r²SCAN+rVV10": 0.57, "optB88-vdW": 0.61, "RPBE": 0.79}}, {"step": "MoOF4* → MoOF4(g)", "times": "1/2", "rev-vdW-DF2": [3.61, 3.61, -20.1, -13.5, -8.9], "r²SCAN+rVV10": [4.19, 4.19, -26.3, -18.6, -13.3], "optB88-vdW": [3.7, 3.7, -21.1, -14.4, -9.7], "RPBE": [2.01, 2.01, -3.1, 0.5, 3.0], "log10_prefactor": 18.2}, {"step": "Mo* → Mo(s)", "times": "1/2", "values": "as above"}]}, "by_thermodynamics": {"about": "Each reactant's most favourable overall reaction by itself or with the film, whatever its rate, among the calculated solids and this network's gases, by rev-vdW-DF2's free energy at 300 °C.", "MoO2F2": {"reaction": "1/4 Mo(s) + MoO2F2(g) → 3/4 MoO2(s) + 1/2 MoOF4(g)", "electronic energy, and free energy at 200, 300 and 400 °C with each gas at 1 bar, in eV": {"rev-vdW-DF2": [-1.27, -0.66, -0.54, -0.43], "r²SCAN+rVV10": [-1.52, -0.92, -0.8, -0.68], "optB88-vdW": [-1.39, -0.78, -0.66, -0.55], "RPBE": [-0.26, 0.34, 0.46, 0.58]}, "agreement": "The functionals disagree on the sign at 300 °C, where they differ by up to 1.26 eV, or 205% of its mean size."}, "SiH4": {"reaction": "3 Mo(s) + SiH4(g) → Mo3Si(s) + 2 H2(g)", "electronic energy, and free energy at 200, 300 and 400 °C with each gas at 1 bar, in eV": {"rev-vdW-DF2": [-1.44, -1.94, -2.03, -2.13], "r²SCAN+rVV10": [-1.55, -2.05, -2.14, -2.23], "optB88-vdW": [-1.19, -1.69, -1.78, -1.88], "RPBE": [-1.24, -1.74, -1.83, -1.93]}, "agreement": "The functionals agree on the sign at 300 °C, where they differ by up to 0.36 eV, or 19% of its mean size."}}, "decomposition_in_the_gas": {"method": "Single points in Gaussian bases in our DFT code, on PBE0-D3(BJ) structures, for the single steps that a search with the learned potential OrbMol-v2 found likeliest. Saddles have transition-state theory's rates, and bonds that break without one a ceiling, from rejoining at every collision. The rates are for 10 Pa of the vapour in 100 Pa of N2, and are forward ones alone, so less is lost where the products rejoin. Surfaces, chains and routes of several steps aren't counted, and can be far faster. Against 5 measured rates of silanes' and aluminium alkyls' eliminations at high pressure, the rates were off by a mean factor of 18.1 in ωB97M-V, 19.8 in PBE0-D3(BJ) and 86.0 in r²SCAN-D4. As free-energy barriers, in ωB97M-V, 8 differences between them of over 0.2 eV (0.68 on average) were 29% off, and 100% had the right sign. So ωB97M-V missed our pass mark (tenfold, with differences under 50% off and 85% right in sign). No transition metal's rate was checked, nor the slowing at low pressure. These rates aren't in the simulation.", "MoO2F2": {"fastest_at_400_°C": "MoO2F2 → MoO2F + F", "log10 of a ceiling on the calculated channels' forward rate per second at 200, 300 and 400 °C": {"ωB97M-V": [-42.4, -32.4, -25.4], "PBE0-D3(BJ)": [-42.2, -32.2, -25.2], "r²SCAN-D4": [-44.9, -34.4, -27.0], "ωB97M(2)": [-42.9, -32.7, -25.7], "CCSD(T)": [-42.1, -32.1, -25.1]}}, "SiH4": {"fastest_at_400_°C": "SiH4 → SiH2 + H2", "doubts": ["This molecule is one of the check's. At 837 °C and high pressure, ωB97M-V's rate for single molecules is 7.4 times too slow."], "log10 of the calculated channels' forward rate per second at 200, 300 and 400 °C": {"ωB97M-V": [-13.9, -9.4, -6.3], "PBE0-D3(BJ)": [-14.8, -10.2, -6.9], "r²SCAN-D4": [-15.2, -10.5, -7.2], "ωB97M(2)": [-14.9, -10.2, -7.0], "CCSD(T)": [-14.4, -9.8, -6.7]}}}}, "simulated_growth": {"about": "Simulated every 25 °C. Growth is the metal's atoms a nm² in the last cycle, and counts from 0.15. It's unlimited, as in chemical vapour deposition, if it's over 30 or if a dose of the precursor by itself still deposits over a quarter as much after 200 to 1,900 s of it, on the shared steps, which lack any traps or routes that this cycle's add. That deposit may then still be changing, by tenfold or more. What one reactant deposits otherwise is named at about that share, and etching is a net loss of the metal. Such rates assume an endless supply of gas. Self-limited growth needn't be saturated, since the cycle may clear the residues that stop a reactant by itself. A window is where growth is self-limited, the metal's share of the deposit is within 9 at.% of the film's, the precursor doesn't go on depositing with its residues, and no foreign solid is named. One is named only if it's favoured at the end of every dose (in unlimited growth, of the precursor's), among the elements and the incomplete set of compounds, nearly all binary, that were calculated. The face also has to hold over one atom a nm² of each of its foreign elements, even if only in whole ligands, so a solid may be favoured within a window too. Of several, the one that gains most for each of its atoms is named, though another may be more stable. All four functionals put every checked deposition from a halide, a carbonyl or RuO4 too far uphill, by about half of its enthalpy's mean size, so a lack of growth, or etching, may be false even where they agree.", "doubt": "MoO2F or SiO leaves as fast as its vapour pressure in the model allows at 525 to 550 °C in rev-vdW-DF2; 550 to 575 °C in optB88-vdW; 475 and 525 °C in RPBE. That rate is an upper bound, and the pressure can be several powers of ten off, so any etching, onset or end of growth there is unsure. Near or below the simulated amounts of O*, DFT's layers rebuild the face or react, so their saturation is unsure, and a real face may go on reacting.", "rev-vdW-DF2": {"outcomes": {"50 to 500 °C": "no growth of Mo, with solid Si favoured", "525 to 550 °C": "no growth of Mo, with solid SiO2 favoured", "575 to 650 °C": "no growth of Mo, with solid Si favoured"}, "°C": [100, 150, 200, 250, 300, 350, 400], "Mo in a cycle": [0, 0, 0, 0, 0, 0, 0], "Mo from the precursor alone": [0, 0.013, 0, 0, 0, 0, 0], "at_400_°C_where_the_cycles_give_no_growth": {"left_on_each_nm2": {"Si*": 18, "O*": 14}, "most_limiting_step": "The face is still slowly filling with O, of which the doses remove less than they bring."}}, "r²SCAN+rVV10": {"outcomes": {"50 to 600 °C": "no growth of Mo, with solid Si favoured", "625 to 650 °C": "no growth of Mo, with solid SiO2 favoured"}, "°C": [100, 150, 200, 250, 300, 350, 400], "Mo in a cycle": [0, 0, 0, 0, 0, 0, 0], "Mo from the precursor alone": [0, 0, 0.015, 0, 0, 0, 0], "at_400_°C_where_the_cycles_give_no_growth": {"left_on_each_nm2": {"Si*": 18, "O*": 14}, "most_limiting_step": "The face is still slowly filling with O, of which the doses remove less than they bring."}}, "optB88-vdW": {"outcomes": {"50 to 525 °C": "no growth of Mo, with solid Si favoured", "550 to 575 °C": "no growth of Mo, with solid SiO2 favoured", "600 to 650 °C": "no growth of Mo, with solid Si favoured"}, "°C": [100, 150, 200, 250, 300, 350, 400], "Mo in a cycle": [0, 0, 0, 0, 0, 0, 0], "Mo from the precursor alone": [0, 0.007, 0.0098, 0, 0, 0, 0], "earlier_cycles_that_did_grow_where_the_last_doesn't,_if_ten_or_more": {"75 °C": 11}, "at_400_°C_where_the_cycles_give_no_growth": {"left_on_each_nm2": {"Si*": 18, "O*": 14}, "most_limiting_step": "The face is still slowly filling with O, of which the doses remove less than they bring."}}, "RPBE": {"outcomes": {"50 to 450 °C": "no growth of Mo, with solid Si favoured", "475 °C": "self-limited growth, with solid SiO2 favoured", "525 to 650 °C": "self-limited growth"}, "°C": [100, 150, 200, 250, 300, 350, 400], "Mo in a cycle": [0, 0, 0, 0, 0, 0, 0], "Mo from the precursor alone": [0.0082, 0, 0, 0, 0, 0, 0], "still_changing_in_the_last_cycle": "50 °C", "at_400_°C_where_the_cycles_give_no_growth": {"left_on_each_nm2": {"Si*": 18, "O*": 14}}}, "rev-vdW-DF2, if every adsorbate crowds every other": {"50 to 250 °C": "no growth of Mo, with solid SiO2 favoured", "275 to 550 °C": "no growth of Mo, with solid MoO2 favoured", "575 to 650 °C": "self-limited growth, with solid MoO2 favoured"}, "rev-vdW-DF2, if a metal atom can join or leave the film with one halogen, as at a kink": {"50 to 500 °C": "no growth of Mo, with solid Si favoured", "525 to 550 °C": "no growth of Mo, with solid SiO2 favoured", "575 to 650 °C": "no growth of Mo, with solid Si favoured"}}, "one_simulated_cycle": {"about": "Cycle 100 of rev-vdW-DF2's simulation at 400 °C, on each nm². Only the largest amounts are given.", "doses": [{"dose": "MoO2F2", "gases_given_off_less_taken_up": {}, "left_after_its_purge": {"Si*": 18, "O*": 14}}, {"dose": "SiH4", "gases_given_off_less_taken_up": {}, "left_after_its_purge": {"Si*": 18, "O*": 14}}]}, "simulated_window_up_to_400_°C": {"rev-vdW-DF2": "none", "r²SCAN+rVV10": "none", "optB88-vdW": "none", "RPBE": "none", "agreement": "No functional has one.", "rev-vdW-DF2, if every adsorbate crowds every other": "none", "rev-vdW-DF2, if a metal atom can join or leave the film with one halogen, as at a kink": "none"}}